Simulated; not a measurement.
{"formula": "Nd2Zr2O7", "space_group": "Fd-3m", "property": "the electronic and static permittivities, Born charges and optical vibrations at Γ", "method": {"name": "the dielectric response, starting from the crystal as relaxed in PBE0", "program": "our DFT code", "run_in": "PBE0", "by_quantity": ["birefringence: PBE0, of the electrons alone, at long wavelengths; in size", "refractive index: PBE0, of the electrons alone, at long wavelengths"], "in_general": "Perturbation theory gives the electronic permittivity and, except in most magnets, the Born charges. Where it can't take the ground state's functional, another stands in. Harmonic vibrations give the ions' part. Against measurements, r²SCAN's electronic permittivity was typically 5% off (HSE06's 2%), at worst 31% high or 66% low, and the top frequency 3%. Across 120 crystals, r²SCAN's static permittivity was typically 4% off below 20, and 21% above. Our DFT code gives the electrons' response and force constants. A repeat uses VASP. Our own scripts take slopes where runs give only forces or Berry phases, impose symmetry and sum rules, find the modes, and apply Gonze and Lee's formulas.", "caveats": ["Our DFT code calculated the response to a field and the vibrations at Γ by perturbation theory in PBE0, for the relaxed crystal. The force constants come from a coarser k-mesh than usual, and are corrected by the change that r²SCAN shows between the two. The field's k-mesh was a little too coarse. So the response is corrected by two thirds of the change that r²SCAN shows from that mesh to a converged one, since HSE06's electronic permittivity changed by about that share in our tests.", "Our PAW files hold the 4f electrons of Nd in the core, as those of a trivalent ion, so its 4f moments and levels are left out unless a method treats that shell by name."]}, "structure": {"origin_choice": 2, "cell": {"a": 10.686}, "sites": [["Nd", "16c", 0, 0, 0], ["Zr", "16d", 0.5, 0.5, 0.5], ["O", "8a", 0.125, 0.125, 0.125], ["O", "48f", 0.4162, 0.125, 0.125]], "relaxed_in": "PBE0", "starting_structure": "a measured one from the Crystallography Open Database"}, "values": {"electronic_permittivity": 4.15, "static_permittivity": 33.3, "refractive_index": 2.038, "birefringence": 0, "lowest_optical_vibration_at_Γ_in_cm⁻¹": 39, "highest_vibration_at_Γ_without_the_longitudinal_shift_in_cm⁻¹": 763, "highest_vibration_at_Γ_with_the_longitudinal_shift_in_cm⁻¹": 763}, "notes_on_the_results": {"notes": ["Our DFT code calculated the response to a field and the vibrations at Γ by perturbation theory in PBE0, for the relaxed crystal. The force constants come from a coarser k-mesh than usual, and are corrected by the change that r²SCAN shows between the two. The field's k-mesh was a little too coarse. So the response is corrected by two thirds of the change that r²SCAN shows from that mesh to a converged one, since HSE06's electronic permittivity changed by about that share in our tests. Uncorrected, its mean is 4.08.", "Electronic permittivity ε∞, with the ions held: 4.15. Well below the gap and above the vibrations, the mean gives a refractive index of 2.038.", "Born charges in e, as means over directions: Nd +4.05, Zr +5.52 (principal values +4.83, +5.86 and +5.86), O1 −2.76, O2 −2.73 (principal values −3.86, −2.42 and −1.91).", "Static permittivity, with the ions free and the cell held: 33.3. Of the 29.1 that the ions add to the mean, 7.78 comes from the vibration at 195 cm⁻¹ (kinetic energy 50% Zr and 41% O), 7.25 from that at 330 cm⁻¹ (51% Zr and 40% O) and 7.16 from that at 92 cm⁻¹ (47% Nd, 38% Zr and 14% O). The polar vibrations' mean frequency, weighted by what each adds and taken over inverse squares, is 139 cm⁻¹.", "Optical vibrations at Γ, without the longitudinal shift, run from 39 to 763 cm⁻¹, and number 63. The lowest one's kinetic energy is 99% Nd, and the highest one's 100% O. With the field that a long polar wave brings, the polar vibrations reach 678 cm⁻¹ at most, so the highest frequency is still the 763 of one that isn't polar."]}, "run_times": {"this_calculation": ["Our DFT code, PBE0 DFPT Γ-point phonons with their ground state (22 atoms, 16 k-points): 14 min on 16 vCPUs (Intel Xeon).", "Our DFT code, r²SCAN DFPT Γ-point phonons with their ground state, 2 runs (22 atoms): 90 s (16 k-points) and 3.5 min (3×3×3 k-mesh) on 16 vCPUs (Intel Xeon).", "Our DFT code, PBE0 single point (22 atoms, 2×2×2 k-mesh): 25 s on 16 vCPUs (Intel Xeon).", "Our DFT code, PBE0 DFPT permittivity and Born charges with their ground state (22 atoms, 2×2×2 k-mesh): 4.2 min on 16 vCPUs (Intel Xeon).", "Our DFT code, r²SCAN DFPT permittivity and Born charges with their ground state (22 atoms, 2×2×2 k-mesh): 42 s on 4 vCPUs (AMD EPYC).", "Our DFT code, r²SCAN DFPT permittivity and Born charges with their ground state (22 atoms, 3×3×3 k-mesh, 4×4×4 k-mesh for the field's response in a reduced basis): 2.9 min on 16 vCPUs (Intel Xeon).", "Together these used 7.1 vCPU-hours."]}}